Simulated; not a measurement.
{"formula": "Ca2As2O7", "space_group": "C2/m", "property": "effective masses", "method": {"name": "r²SCAN without spin–orbit coupling or phonons, as the bare bands' conductivity masses, averaged over each edge's carriers at 300 K", "program": "The DFT code and BoltzTraP2 26.3.1"}, "notes": ["A carrier's mass is the harmonic mean over directions.", "The distance to the next band is the least at one k-point, among the states within 0.1 eV of the edge.", "Coordinates of k are in the reciprocal axes of the conventional cell.", "The remaining notes are on the crystal's structure and ground state.", "A real form can lie above another if it is made at high pressure or temperature. DFT can also misrank two forms, as r²SCAN puts rutile above anatase, and hcp Co above bcc.", "The gap in r²SCAN is typically 20 to 30% too narrow, by our tests."], "caution": "Some of these results are doubtful; see the notes after them.", "values": {"electron_mass_mₑ": 0.54, "electron_masses_by_direction_mₑ": {"at 32° from a": 0.42, "at 32° from the normal to the ab plane": 0.61, "along b": 0.62}, "electron_density_of_states_mass_mₑ": 0.53, "effective_density_of_conduction_states_at_300_K_per_cm3": 9.7e+18, "conduction_bottom_at": "Γ", "distance_to_the_next_conduction_band_eV": 2.65, "hole_mass_mₑ": 3.4, "hole_masses_by_direction_mₑ": {"at 38° from c": 2.8, "along b": 3.3, "at 38° from the normal to the bc plane": 4.2}, "hole_density_of_states_mass_mₑ": 5.3, "effective_density_of_valence_states_at_300_K_per_cm3": 3.1e+20, "valence_top_at": "zone-boundary point k = (0, 0, 0.5)", "distance_to_the_next_valence_band_eV": 0.04}, "structure": {"cell": {"a": 7.064, "b": 9.321, "c": 4.909, "beta": 101.5}, "sites": [["Ca", "4g", 0, 0.3067, 0], ["As", "4i", 0.226, 0, 0.4092], ["O", "2c", 0, 0, 0.5], ["O", "4i", 0.381, 0, 0.7135], ["O", "8j", 0.234, 0.1494, 0.2236]], "relaxed_in": "r²SCAN", "starting_structure": "a calculated one from the Materials Project"}, "ground_state": {"method": "r²SCAN", "program": "dft", "energy_above_hull_meV_per_atom": 9, "magnetic_order": "none"}, "notes_on_the_results": {"notes": ["The remaining notes are on the crystal's structure and ground state.", "The crystal lies 9 meV per atom above another structure of this formula, one built by analogy with a form of Ca₂V₂O₇, in space group P-1."], "on_the_method": {"known_error": "We have no test on bands as narrow as its holes', whose masses depend strongly on the functional, and whose real carriers often hop as small polarons, while in our tests the electrons' masses of 12 semiconductors were 8% off HSE06's."}}, "run_times": {"this_property": ["r²SCAN single point with band energies (11 atoms, 60 k-points, bands at 109 k-points): 22 s on 4 vCPUs (AMD EPYC).", "r²SCAN single point with band energies, 4 runs (11 atoms, 60 k-points): from 4 s (bands at 159 k-points) to 19 s (bands at 290 k-points) on 16 vCPUs, summing to 39 s.", "BoltzTraP2, band interpolation and Boltzmann transport (11 atoms, 5 bands, 522 irreducible k-points): 8 s on 4 vCPUs (Intel Xeon).", "Together these used 12 vCPU-minutes."]}}